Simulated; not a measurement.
{"formula": "BaPt(AsO4)2", "space_group": "C2/m", "property": "orbital make-up of the electronic states", "method": {"name": "r²SCAN, with Löwdin's projections of the states", "program": "our DFT code", "known_error": "In our tests on 61 crystals, our DFT code and VASP agreed within 0.05 eV on a centre and 1 point on a share nine times in ten, but another choice of orbitals often changes a share by 10 to 60% of itself, and typically moves a centre by 0.1 eV, or by 0.3 for an early metal's d and 0.7 for a metal's p."}, "notes": ["Our DFT code projects the states on free atoms' orbitals, made orthogonal by Löwdin's method, and our own script averages over energy, so counts and shares are approximate.", "A shell's centre is the mean energy of the middle 80% of its filled states, over all its element's atoms, and its marks are the means around their 10% and 90% points. Its count includes its share of the bonds, so a formally empty shell has one too.", "What a shell has below the lowest energy that is counted, as in the 2s bands of N, O and F, is left out, so its count can be short.", "Energies are from the valence-band top, and states are counted down to −12 eV, or −17 for Ba 5p and As 4s. A shell may have gaps between its marks, so its centre is a mean and needn't be a level. Weight in a distant band can pull a mark far out, and the centre too.", "The shares of the highest filled and the lowest empty state are means over any states that are degenerate with them. Those within 0.3 eV can differ, since a flatter band nearby can outweigh that state.", "The rest of the states lies in shells that aren't named, such as most elements' outer s, or in no orbital, as between the atoms. Most metals' empty p shells aren't projected on, so their neighbours' counts and shares take in part of that weight.", "The empty d shell of Ba is projected on for the shares, and not for the counts.", "The d shell of Ba is wide enough to take in part of the neighbours' states, so its weight in the filled states can be too high.", "These states are calculated without spin–orbit coupling, which would split Ba 5p and Pt 5d.", "The remaining notes are on the crystal's structure and ground state.", "In our tests on compounds of Rh, Ir, Pd, Pt or Au with oxygen or a halogen, the gap in r²SCAN was typically 30 to 50% narrower than HSE06's, which may itself be too wide."], "values": {"filled_shells": {"Ba 5p": {"electrons_per_atom": 5.9, "centre_eV": -11.23, "lower_mark_eV": -11.3, "upper_mark_eV": -10.3}, "Pt 5d": {"electrons_per_atom": 7.6, "centre_eV": -3.92, "lower_mark_eV": -7.6, "upper_mark_eV": -0.7}, "As 4s": {"electrons_per_atom": 0.5, "centre_eV": -9.5, "lower_mark_eV": -10.4, "upper_mark_eV": -5.5}, "As 4p": {"electrons_per_atom": 1.2, "centre_eV": -5.63, "lower_mark_eV": -7.6, "upper_mark_eV": -2.8}, "O 2p": {"electrons_per_atom": 5.0, "centre_eV": -3.57, "lower_mark_eV": -7.5, "upper_mark_eV": -1.4}}, "shares_within_0.3_eV_of_the_valence_band_top_percent": {"O 2p": 68, "Pt 5d": 30, "the rest": 1}, "shares_within_0.3_eV_of_the_conduction_band_bottom_percent": {"Pt 5d": 45, "O 2p": 34, "As 4p": 3, "As 4s": 3, "Ba 5d": 2, "the rest": 12}, "shares_of_the_highest_filled_state_percent": {"O 2p": 69, "Pt 5d": 29, "the rest": 1}, "shares_of_the_lowest_empty_state_percent": {"Pt 5d": 46, "O 2p": 32, "As 4p": 4, "Ba 5d": 3, "As 4s": 2, "the rest": 13}}, "structure": {"cell": {"a": 8.154, "b": 5.436, "c": 7.888, "beta": 95.17}, "sites": [["Ba", "2a", 0, 0, 0], ["Pt", "2c", 0, 0, 0.5], ["As", "4i", 0.3732, 0, 0.6948], ["O", "4i", 0.2443, 0, 0.5148], ["O", "4i", 0.312, 0, 0.8899], ["O", "8j", 0.0001, 0.2466, 0.3108]], "relaxed_in": "r²SCAN", "starting_structure": "a calculated one, made by putting other elements into a structure from the Materials Project or the Crystallography Open Database and relaxing it with the learned potential PET-OMat"}, "ground_state": {"method": "r²SCAN", "program": "our DFT code", "energy_above_hull_meV_per_atom": 21, "magnetic_order": "none"}, "notes_on_the_results": {"notes": ["The highest energy at which Ba 5p holds most of the states is −11.09 eV, and the next band begins 0.60 eV above that."]}, "run_times": {"this_property": ["Our DFT code, r²SCAN single point with density of states, 2 runs (12 atoms, 144 k-points, 1,008-point k-mesh for the density of states): 17 s each on 16 vCPUs (AMD EPYC).", "Of these, the runs added for the analysis of the shells (methods run: r²SCAN) used 4.5 vCPU-minutes.", "Of these, the runs added for the analysis of the band edges (methods run: r²SCAN) used 4.5 vCPU-minutes.", "A calculation may also rest on runs that weren't added for it."]}}